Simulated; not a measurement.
{"material": "amorphous SiO₂/largely crystalline HfO₂ with an oxide layer of 75% Ac and 25% Mg", "family": "dipole layers between amorphous silica and largely crystalline hafnia", "design": {"dopant": "Mg", "codopant": "Ac", "share": 75}, "added_cations_1e14_per_cm2": {"Ac": 5.44, "Mg": 1.81}, "method": "Learned potentials made this structure. NEP89 quenched the two films, and PET-MAD relaxed them, and then, with every mass set to 25 u, melted the middle of the stack at 5000 K, held it at 3200 K for 4.5 ps, cooled it to 1400 K in 9 ps and then to 100 K, and relaxed it. r²SCAN at 500 eV (PAW, Γ point, dipole correction) then relaxed it for up to 12 steps, towards 0.12 eV/Å. Atoms tagged 0 stayed where the potentials put them, and those tagged 2 moved as one body. The undoped stacks' and crystalline oxides' values were calculated beforehand in the DFT code, with the same PAW files. A threshold shift is the vacuum step of a blank, which is the same stack with a layer of HfO₂, less this stack's.", "check_against_measurements": "This method missed its check: for six elements, differences between mean shifts were 0.32 V off, where 0.25 was allowed and predicting no change gives 0.44. That supports a large change's direction, and not its size. The other quantities are unchecked. No measured shift was compared for Ac.", "limits": "There is no silicon channel, gate metal or fixed charge, and the layer was put at the interface by hand. The potentials have no explicit long-range electrostatics. PET-MAD's energies favour large dipoles more than r²SCAN's do, so it probably exaggerates differences between layers. The slab's free faces can set its gap. The melt's height is fixed by an assumed volume for each oxide, which the added thickness mostly repeats.", "note": "This is one small glass. Its step scatters from glass to glass by 0.6 to 1.2 V, depending on the layer, so only the mean of many is a prediction. A state's shares are as the DFT code divides it among the atoms, and another division would give other shares.", "zero_of_the_shifts": "The blank only adds HfO₂ to HfO₂, which should shift nothing, yet its vacuum step lies 0.26 ± 0.05 V from that of the stack with no layer, for an unknown cause. So the zero of these shifts is unsure by about that much, and those from the blank were mostly more negative than the measured ones.", "threshold_shift_of_all_cells_V": {"mean": -0.437, "standard_error": 0.076, "cells": 127, "mean_from_the_stack_with_no_layer": -0.168}, "r2SCAN": {"vacuum_step_hafnia_less_silica_eV": -0.55, "slab_gap_eV": 3.944, "highest_filled_state_shares": {"O": 0.93, "Si": 0.0, "Hf": 0.02, "Mg": 0.0, "Ac": 0.05}, "lowest_empty_state_shares": {"O": 0.66, "Si": 0.31, "Hf": 0.0, "Mg": 0.0, "Ac": 0.02}, "threshold_shift_V": -0.401, "largest_force_left_eV_per_angstrom": 0.073, "dopants": {"Ac": {"effective_coordination_number": 5.38, "oxygen_bond_angstrom": 2.535, "share_of_its_oxygens_on_Si": 0.42, "share_of_its_oxygens_on_Hf": 0.5}, "Mg": {"effective_coordination_number": 3.95, "oxygen_bond_angstrom": 2.063, "share_of_its_oxygens_on_Si": 0.5, "share_of_its_oxygens_on_Hf": 0.38}}, "Si_O_Si_bridges": 43, "oxygens_on_one_Si": 9, "O_O_bonds": 0}, "structure_from_the_learned_potentials": {"cell_angstrom": [10.5, 10.5, 29.0], "elements": "O O O O Si O O Si O O O Si O O Si O O Si O O O O O O O O O O Si O Si O Si O O Si O Si O O O O Si O Si O O Si O O Si Si Si O O Si O O O O O Si Si O Si Si O Si Si Si O O O O O O O O O O Hf Hf Hf Hf Hf O Hf O O Hf Hf O O O O O O O O Hf O O O Hf Hf O Hf O O Hf Hf O Hf O O Hf O O O O O O Hf O O Hf Hf Hf O O Hf Hf Hf O Hf O O O O O O O O O Mg O O O Ac Ac O O Ac O Mg O Ac Ac O O O Ac O", "tags": "0100001010110000100011001011011001110111011010101010100011111110001101102121212122212111221212222211221212211112222121111221121121112222111112211111111111111111111", "positions_angstrom": [[1.927, 1.31, 7.437], [7.922, 6.865, 9.326], [3.949, 4.829, 5.666], [0.362, 1.265, 5.316], [1.901, 1.433, 5.804], [4.692, 8.739, 5.181], [8.226, 2.755, 12.53], [2.369, 4.428, 5.795], [10.272, 1.786, 13.902], [0.579, 6.617, 7.239], [2.16, 8.096, 10.921], [7.171, 3.077, 13.698], [9.398, 4.539, 7.016], [5.057, 4.369, 7.866], [8.849, 8.543, 5.861], [2.846, 0.21, 5.289], [0.86, 5.822, 11.446], [0.757, 1.27, 8.553], [10.086, 7.746, 5.14], [2.122, 8.178, 5.66], [8.008, 9.312, 12.453], [7.545, 6.864, 11.899], [7.41, 8.107, 5.228], [7.438, 3.297, 8.242], [5.475, 2.616, 9.849], [5.612, 6.641, 6.475], [4.606, 8.125, 9.503], [10.186, 7.919, 12.272], [5.364, 5.053, 6.435], [0.166, 3.284, 11.768], [4.194, 1.976, 12.994], [6.166, 9.104, 7.3], [8.04, 3.655, 6.765], [3.143, 3.165, 13.237], [0.233, 4.617, 9.279], [8.934, 8.093, 9.036], [9.86, 1.13, 7.748], [8.203, 10.323, 11.149], [4.243, 0.916, 14.215], [1.033, 1.28, 10.033], [2.357, 2.89, 5.242], [8.446, 9.453, 9.802], [7.662, 5.899, 10.584], [6.804, 4.389, 5.954], [9.702, 2.095, 12.436], [1.598, 4.3, 7.251], [4.274, 1.155, 11.581], [5.981, 8.136, 5.992], [6.787, 0.605, 11.131], [1.528, 5.65, 5.041], [5.404, 1.113, 10.411], [9.491, 1.085, 6.161], [6.092, 3.831, 9.016], [8.904, 10.156, 5.71], [3.611, 9.394, 7.487], [0.962, 7.053, 5.722], [5.642, 2.793, 13.098], [10.373, 7.692, 9.69], [8.886, 4.953, 10.968], [9.428, 0.786, 11.497], [6.419, 4.96, 10.17], [8.611, 7.792, 12.754], [3.808, 7.736, 10.913], [8.875, 8.168, 7.435], [4.966, 9.235, 8.378], [0.256, 5.11, 7.754], [4.495, 8.48, 12.17], [10.446, 4.611, 10.864], [3.306, 9.262, 5.888], [0.715, 7.417, 11.064], [5.16, 0.134, 9.175], [8.444, 2.309, 5.941], [2.608, 6.702, 23.897], [2.721, 0.322, 20.312], [2.604, 1.452, 23.9], [0.913, 0.088, 18.431], [6.106, 9.142, 23.956], [6.24, 2.966, 20.139], [4.353, 1.492, 21.946], [2.455, 2.751, 19.679], [9.606, 5.331, 22.426], [4.356, 2.745, 23.53], [0.857, 7.994, 23.528], [9.508, 9.564, 18.499], [7.855, 7.995, 23.527], [7.895, 0.545, 18.248], [0.705, 6.782, 19.721], [9.552, 0.378, 20.267], [7.855, 1.495, 21.945], [0.856, 2.744, 23.528], [2.752, 9.637, 18.439], [2.606, 9.142, 23.959], [7.385, 2.07, 14.968], [0.857, 4.216, 22.14], [0.852, 1.493, 21.944], [2.606, 3.893, 23.957], [9.604, 6.699, 23.898], [7.853, 6.744, 21.943], [7.066, 4.65, 13.937], [0.836, 1.505, 19.881], [6.104, 6.701, 23.898], [9.606, 3.89, 23.951], [5.973, 4.908, 16.527], [2.608, 0.081, 22.431], [9.523, 4.282, 17.708], [6.106, 1.452, 23.9], [6.106, 5.331, 22.427], [3.918, 6.152, 11.103], [9.608, 5.585, 20.296], [8.069, 6.921, 19.865], [4.479, 1.764, 19.872], [7.855, 9.467, 22.14], [6.106, 0.081, 22.43], [9.606, 9.139, 23.951], [6.106, 3.893, 23.954], [7.97, 1.913, 19.734], [4.354, 6.742, 21.941], [4.613, 3.167, 18.346], [4.167, 5.683, 18.347], [2.561, 5.581, 20.294], [6.084, 5.985, 20.156], [4.356, 4.215, 22.14], [4.355, 7.993, 23.528], [9.582, 9.862, 16.421], [0.899, 5.17, 18.245], [7.856, 2.745, 23.528], [6.18, 9.855, 18.231], [6.233, 4.55, 18.492], [4.356, 9.465, 22.141], [7.965, 5.703, 18.281], [2.713, 4.215, 18.381], [4.118, 6.933, 19.915], [9.607, 0.08, 22.428], [0.86, 9.467, 22.141], [2.606, 5.33, 22.427], [7.855, 4.217, 22.139], [6.027, 0.332, 20.167], [0.114, 7.81, 17.987], [4.286, 0.566, 18.164], [9.666, 8.167, 20.158], [2.517, 8.759, 16.669], [9.606, 1.448, 23.9], [0.855, 6.742, 21.943], [2.631, 5.948, 14.694], [9.238, 1.302, 15.69], [5.639, 7.202, 14.6], [2.389, 8.063, 19.676], [5.908, 10.066, 16.285], [5.789, 9.445, 13.866], [1.196, 3.84, 14.784], [7.613, 8.468, 18.581], [9.557, 5.497, 16.027], [4.082, 6.956, 16.274], [8.532, 7.485, 14.307], [7.56, 5.858, 15.355], [10.181, 2.849, 16.527], [4.605, 5.405, 13.111], [5.122, 2.142, 16.19], [4.705, 8.425, 18.63], [2.755, 3.506, 16.526], [7.694, 3.187, 18.049], [0.178, 7.844, 15.7], [9.853, 2.825, 19.44]]}, "structure_after_r2SCAN": {"cell_angstrom": [10.5, 10.5, 29.0], "elements": "O O O O Si O O Si O O O Si O O Si O O Si O O O O O O O O O O Si O Si O Si O O Si O Si O O O O Si O Si O O Si O O Si Si Si O O Si O O O O O Si Si O Si Si O Si Si Si O O O O O O O O O O Hf Hf Hf Hf Hf O Hf O O Hf Hf O O O O O O O O Hf O O O Hf Hf O Hf O O Hf Hf O Hf O O Hf O O O O O O Hf O O Hf Hf Hf O O Hf Hf Hf O Hf O O O O O O O O O Mg O O O Ac Ac O O Ac O Mg O Ac Ac O O O Ac O", "tags": "0100001010110000100011001011011001110111011010101010100011111110001101102121212122212111221212222211221212211112222121111221121121112222111112211111111111111111111", "positions_angstrom": [[1.927, 1.31, 7.437], [7.838, 6.843, 9.229], [3.949, 4.829, 5.666], [0.362, 1.265, 5.316], [1.901, 1.433, 5.804], [4.692, 8.739, 5.181], [8.03, 2.768, 12.383], [2.369, 4.428, 5.795], [10.019, 1.749, 13.792], [0.579, 6.617, 7.239], [2.109, 8.097, 10.842], [6.948, 3.036, 13.558], [9.398, 4.539, 7.016], [5.057, 4.369, 7.866], [8.849, 8.543, 5.861], [2.846, 0.21, 5.289], [0.814, 5.829, 11.411], [0.757, 1.27, 8.553], [10.086, 7.746, 5.14], [2.122, 8.178, 5.66], [8.042, 9.405, 12.37], [7.507, 6.971, 11.783], [7.41, 8.107, 5.228], [7.438, 3.297, 8.242], [5.445, 2.612, 9.808], [5.612, 6.641, 6.475], [4.61, 8.133, 9.5], [10.164, 7.91, 12.27], [5.364, 5.053, 6.435], [0.035, 3.304, 11.741], [4.016, 1.932, 12.887], [6.166, 9.104, 7.3], [8.04, 3.655, 6.765], [2.977, 3.086, 13.344], [0.208, 4.6, 9.263], [8.843, 8.093, 9.026], [9.86, 1.13, 7.748], [8.077, 10.374, 11.047], [4.171, 0.819, 14.036], [1.06, 1.305, 10.026], [2.357, 2.89, 5.242], [8.291, 9.457, 9.723], [7.598, 5.934, 10.536], [6.804, 4.389, 5.954], [9.511, 2.117, 12.326], [1.598, 4.3, 7.251], [4.046, 1.193, 11.421], [5.981, 8.136, 5.992], [6.611, 0.559, 11.133], [1.528, 5.65, 5.041], [5.272, 1.123, 10.368], [9.491, 1.085, 6.161], [6.084, 3.827, 9.016], [8.904, 10.156, 5.71], [3.611, 9.394, 7.487], [0.962, 7.053, 5.722], [5.429, 2.826, 12.899], [10.27, 7.7, 9.7], [8.841, 5.022, 10.924], [9.28, 0.904, 11.251], [6.378, 4.957, 10.161], [8.565, 7.871, 12.662], [3.763, 7.711, 10.884], [8.875, 8.168, 7.435], [4.966, 9.235, 8.378], [0.256, 5.11, 7.754], [4.41, 8.441, 12.156], [10.384, 4.633, 10.838], [3.306, 9.262, 5.888], [0.671, 7.425, 11.042], [5.12, 0.168, 9.099], [8.444, 2.309, 5.941], [2.204, 6.818, 23.739], [2.346, 0.427, 20.167], [2.2, 1.568, 23.742], [0.526, 0.166, 18.308], [5.702, 9.258, 23.798], [5.855, 3.054, 19.97], [3.949, 1.608, 21.788], [2.03, 2.844, 19.512], [9.203, 5.446, 22.268], [3.952, 2.861, 23.372], [0.453, 8.11, 23.369], [9.123, 9.625, 18.302], [7.451, 8.11, 23.369], [7.464, 0.625, 18.049], [0.298, 6.865, 19.552], [9.135, 0.467, 20.11], [7.451, 1.61, 21.787], [0.452, 2.86, 23.37], [2.373, 9.736, 18.339], [2.203, 9.258, 23.801], [7.09, 1.968, 14.776], [0.454, 4.332, 21.981], [0.448, 1.609, 21.786], [2.202, 4.009, 23.799], [9.201, 6.814, 23.74], [7.449, 6.86, 21.785], [6.894, 4.61, 13.825], [0.424, 1.604, 19.718], [5.7, 6.817, 23.74], [9.202, 4.006, 23.793], [5.473, 4.73, 16.347], [2.204, 0.196, 22.273], [9.13, 4.356, 17.533], [5.702, 1.568, 23.742], [5.702, 5.447, 22.269], [3.84, 6.125, 11.02], [9.189, 5.655, 20.131], [7.665, 6.984, 19.694], [4.075, 1.853, 19.716], [7.452, 9.583, 21.982], [5.702, 0.197, 22.272], [9.203, 9.254, 23.793], [5.703, 4.008, 23.796], [7.571, 1.974, 19.558], [3.95, 6.858, 21.783], [4.181, 3.288, 18.259], [3.762, 5.817, 18.148], [2.166, 5.65, 20.143], [5.682, 6.041, 20.011], [3.952, 4.331, 21.982], [3.952, 8.109, 23.37], [9.233, 9.924, 16.292], [0.489, 5.239, 18.099], [7.452, 2.861, 23.37], [5.786, 9.914, 18.101], [5.846, 4.591, 18.328], [3.952, 9.581, 21.983], [7.529, 5.819, 18.047], [2.317, 4.325, 18.224], [3.707, 6.998, 19.76], [9.204, 0.196, 22.27], [0.456, 9.583, 21.983], [2.202, 5.446, 22.269], [7.452, 4.333, 21.981], [5.638, 0.438, 20.051], [-0.284, 7.868, 17.839], [3.943, 0.668, 17.99], [9.273, 8.227, 20.009], [2.16, 8.888, 16.583], [9.202, 1.564, 23.742], [0.451, 6.857, 21.785], [2.248, 6.143, 14.747], [8.945, 1.322, 15.555], [5.603, 7.076, 14.508], [1.971, 8.136, 19.533], [5.428, 9.588, 16.204], [5.811, 9.434, 13.814], [0.813, 3.946, 14.684], [7.215, 8.561, 18.502], [9.254, 5.515, 15.836], [3.939, 7.247, 16.169], [8.361, 7.591, 14.199], [7.308, 5.983, 15.118], [9.809, 2.904, 16.395], [4.442, 5.379, 13.104], [4.57, 2.376, 16.012], [4.301, 8.552, 18.622], [2.339, 3.492, 16.422], [7.329, 3.272, 17.912], [0.053, 7.842, 15.549], [9.458, 2.902, 19.281]]}, "run_times": ["melt and quench of 2 cells with the learned potential PET-MAD, 64 runs (163 atoms): 2,132 to 4,833 s each on 4 vCPUs (AMD EPYC, Intel Xeon).", "r²SCAN relaxation, 127 runs (163 atoms): 269 to 2,180 s each on 16 vCPUs (AMD EPYC, Intel Xeon).", "HSE06 single point, 4 runs (163 atoms): 701 to 1,604 s each on 16 vCPUs (AMD EPYC, Intel Xeon)."]}